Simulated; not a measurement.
{"material": "TiAl₃ on diamond(110)", "family": "contacts to diamond", "design": {"semiconductor": "diamond", "face": "(110)", "contact": "TiAl3", "termination": null}, "name": "TiAl₃ on diamond(110)", "semiconductor": "diamond", "semiconductor_face": "(110)", "contact": "TiAl3", "contact_structure": "D0₂₂", "contact_space_group": "I4/mmm", "spin": "none, so any magnetic order is left out", "terminating_element": null, "segregated_element": null, "method": "Periodic cells of alternating semiconductor and contact, each with two interfaces and its own orientation of the contact, which takes the strain. The learned potential PET-MAD chose each cell's endings and arrangement. Our DFT code then relaxed all but the semiconductor's middle in r²SCAN (PAW, 480 eV). A barrier joins r²SCAN's Fermi level to the bulk's HSE06 band edges through the electrostatic potential in that middle, with spin–orbit coupling in the valence edge. It and the interface energy are means of the cell's two interfaces. The interface energy is against the bulk semiconductor and the strained contact, whose strain energy is the learned potential's, at the chemical potentials given, which are in the middle of any range that is left free, and against the pure element for any added atoms. That with no reservoir has each cell at the potentials that favour it least, of those that the two crystals allow. A relaxation has settled once its forces are under 0.12 eV/Å and the next step promises under 0.03 eV, or once they are under 0.35 eV/Å and two steps have gained under 0.03 eV.", "check_against_measurements": {"summary": "This method failed its comparison with measurements on such contacts. Against published hole barriers of 38 contacts on bare or terminated diamond, it was 0.62 eV off (root mean square), and 0.31 eV too high on average. The difference between two contacts or terminations was 0.66 eV off, which ties with the 0.67 eV of predicting none. Compounds and interface energies are unchecked. That comparison came before terminated faces were made to keep their order, and a rerun of most of those cases was no better. The calculated gap is 5.30 eV, against a measured 5.47 (as quoted by Baumann and Nemanich, Journal of Applied Physics 83, 2072, 1998). So these values are this method's, and aren't known to be a real contact's.", "properties": {}}, "notes": ["every interface is clean and at 0 K; the search lets the outer 3 to 4 Å of each crystal mix, which for a reactive metal can take up most or all of the contact, as that may be only 11 Å thick", "the search is short and can miss the lowest arrangement, and the barriers have no image lowering or band bending", "the k-mesh is shifted to leave out the zone's centre, so states at a band's very edge aren't sampled; a negative barrier means that the Fermi level lies in the band, and its size is rough", "VASP supplied the band edges' small steps from the k-mesh to the true extrema, and the spin–orbit shift"], "electron_barrier_eV": 4.31, "hole_barrier_eV": 0.98, "hse06_band_gap_eV": 5.3, "interface_energy_J_per_m2": 3.39, "interface_energy_with_no_reservoir_J_per_m2": 3.53, "values_are": "means over the cells", "cells_without_a_result": 0, "barrier_standard_error_eV": 0.1, "barrier_standard_error_is": "from these cells' scatter", "chemical_potentials_against_the_elements_eV": {"C": 0.0, "Ti": -0.87, "Al": -0.29}, "cells": [{"contact_face": "(112)", "contact_strains_percent": [-0.6, -1.2], "area_angstrom2": 53.8, "formula": "C180Al34Ti10", "electron_barrier_eV": 4.51, "hole_barrier_eV": 0.78, "interface_energy_J_per_m2": 3.48, "k_mesh": [6, 4, 1], "largest_force_eV_per_angstrom": 0.278, "relaxation_settled": true, "thickest_mixed_layer_angstrom": 0.0, "contact_atoms": 44, "contact_atoms_over_3.6_angstrom_from_the_semiconductors": 32, "structure_from_the_learned_potential": {"lattice_angstrom": [[5.035, 0.0, 0.0], [0.0, 10.682, 0.0], [-2.048, 5.191, 31.965]], "species": ["Al", "Al", "Al", "Ti", "Ti", "Al", "Al", "Al", "Ti", "Al", "Al", "Al", "Al", "Al", "C", "C", "C", "C", "C", "C", "C", "C", "C", "C", "C", "C", "C", "C", "C", "C", "C", "C", "C", "C", "C", "C", "C", "C", "C", "C", "C", "C", "C", "C", "C", "C", "C", "C", "C", "C", "C", "C", "C", "C", "C", "C", "C", "C", "C", "C", "C", "C", "C", "C", "C", "C", "C", "C", "C", "C", "C", "C", "C", "C", "C", "C", "C", "C", "C", "C", "C", "C", "C", "C", "C", "C", "C", "C", "C", "C", "C", "C", "C", "C", "C", "C", "C", "C", "C", "C", "C", "C", "C", "C", "C", "C", "C", "C", "C", "C", "C", "C", "C", "C", "C", "C", "C", "C", "C", "C", "C", "C", "C", "C", "C", "C", "C", "C", "C", "C", "C", "C", "C", "C", "C", "C", "C", "C", "C", "C", "C", "C", "C", "C", "C", "C", "C", "C", "C", "C", "C", "C", "C", "C", "C", "C", "C", "C", "C", "C", "C", "C", "C", "C", "C", "C", "C", "C", "C", "C", "C", "C", "C", "C", "C", "C", "C", "C", "C", "C", "C", "C", "C", "C", "C", "C", "C", "C", "C", "C", "C", "C", "C", "C", "Al", "Al", "Al", "Al", "Al", "Ti", "Al", "Al", "Al", "Ti", "Ti", "Al", "Al", "Al", "Al", "Al", "Al", "Al", "Al", "Al", "Ti", "Ti", "Al", "Al", "Al", "Al", "Al", "Al", "Ti", "Ti"], "cartesian_positions_angstrom": [[1.264, 5.427, -12.016], [3.837, 9.372, -11.96], [3.841, 1.453, -11.969], [1.283, 2.711, -11.984], [1.274, 8.138, -11.945], [3.834, 4.089, -11.916], [1.396, 0.081, -11.882], [3.789, 6.76, -11.842], [2.519, 5.227, -9.729], [0.03, 2.166, -9.68], [2.509, 8.964, -9.651], [5.04, 5.608, -9.657], [2.469, 2.029, -9.654], [0.036, 9.035, -9.603], [0.005, 10.7, -8.256], [2.516, 10.684, -8.251], [3.776, 0.868, -8.222], [2.516, 7.098, -8.222], [1.263, 0.876, -8.205], [2.516, 3.614, -8.201], [3.775, 7.982, -8.194], [5.035, 7.128, -8.195], [5.027, 3.573, -8.163], [1.261, 7.973, -8.161], [1.238, 4.453, -8.152], [3.785, 4.457, -8.145], [3.778, 1.785, -6.95], [-0.0, 9.802, -6.947], [3.778, 8.916, -6.94], [1.26, 1.787, -6.941], [2.522, 9.795, -6.946], [2.52, 2.67, -6.943], [1.26, 8.916, -6.931], [2.518, 6.236, -6.924], [-0.002, 2.674, -6.923], [5.029, 6.243, -6.913], [1.252, 5.363, -6.904], [3.776, 5.361, -6.9], [-0.003, 10.685, -5.674], [3.772, 0.89, -5.681], [1.26, 0.89, -5.676], [3.773, 8.018, -5.674], [2.517, 10.679, -5.671], [2.517, 7.126, -5.659], [2.514, 3.562, -5.664], [1.258, 8.015, -5.666], [1.252, 4.449, -5.662], [3.773, 4.451, -5.66], [5.032, 7.129, -5.657], [5.029, 3.557, -5.65], [2.514, 2.664, -4.404], [3.776, 8.902, -4.409], [1.254, 1.776, -4.408], [5.034, 9.791, -4.408], [3.774, 1.775, -4.411], [1.256, 8.902, -4.408], [2.516, 9.788, -4.404], [2.514, 6.23, -4.402], [3.772, 5.339, -4.4], [1.254, 5.34, -4.402], [-0.004, 2.665, -4.403], [5.03, 6.232, -4.402], [0.0, 7.121, -3.147], [3.777, 4.451, -3.147], [0.0, 0.0, -3.147], [3.777, 8.011, -3.147], [0.0, 3.561, -3.147], [3.777, 0.89, -3.147], [2.518, 7.121, -3.147], [1.259, 4.451, -3.147], [2.518, 0.0, -3.147], [1.259, 8.011, -3.147], [2.518, 3.561, -3.147], [1.259, 0.89, -3.147], [1.259, 8.902, -1.888], [0.0, 6.231, -1.888], [1.259, 1.78, -1.888], [0.0, 9.792, -1.888], [1.259, 5.341, -1.888], [0.0, 2.67, -1.888], [3.777, 8.902, -1.888], [2.518, 6.231, -1.888], [3.777, 1.78, -1.888], [2.518, 9.792, -1.888], [3.777, 5.341, -1.888], [2.518, 2.67, -1.888], [2.518, 0.0, -0.629], [1.259, 8.011, -0.629], [2.518, 3.561, -0.629], [1.259, 0.89, -0.629], [2.518, 7.121, -0.629], [1.259, 4.451, -0.629], [0.0, 0.0, -0.629], [3.777, 8.011, -0.629], [0.0, 3.561, -0.629], [3.777, 0.89, -0.629], [0.0, 7.121, -0.629], [3.777, 4.451, -0.629], [3.777, 1.78, 0.629], [2.518, 9.792, 0.629], [3.777, 5.341, 0.629], [2.518, 2.67, 0.629], [3.777, 8.902, 0.629], [2.518, 6.231, 0.629], [1.259, 1.78, 0.629], [0.0, 9.792, 0.629], [1.259, 5.341, 0.629], [0.0, 2.67, 0.629], [1.259, 8.902, 0.629], [0.0, 6.231, 0.629], [0.0, 3.561, 1.888], [3.777, 0.89, 1.888], [0.0, 7.121, 1.888], [3.777, 4.451, 1.888], [0.0, 0.0, 1.888], [3.777, 8.011, 1.888], [2.518, 3.561, 1.888], [1.259, 0.89, 1.888], [2.518, 7.121, 1.888], [1.259, 4.451, 1.888], [2.518, 0.0, 1.888], [1.259, 8.011, 1.888], [1.259, 5.341, 3.147], [0.0, 2.67, 3.147], [1.259, 8.902, 3.147], [0.0, 6.231, 3.147], [1.259, 1.78, 3.147], [0.0, 9.792, 3.147], [3.777, 5.341, 3.147], [2.518, 2.67, 3.147], [3.777, 8.902, 3.147], [2.518, 6.231, 3.147], [3.777, 1.78, 3.147], [2.518, 9.792, 3.147], [3.779, 0.887, 4.402], [1.257, 4.453, 4.403], [5.033, 3.562, 4.401], [3.776, 4.453, 4.407], [1.258, 0.89, 4.404], [2.517, 3.563, 4.401], [5.037, -0.001, 4.405], [1.258, 8.009, 4.406], [2.518, 10.684, 4.404], [3.777, 8.013, 4.406], [2.519, 7.124, 4.409], [-0.002, 7.121, 4.404], [5.034, 2.671, 5.656], [2.519, 2.674, 5.658], [1.26, 1.781, 5.66], [3.775, 1.778, 5.657], [1.26, 5.343, 5.661], [3.774, 5.344, 5.668], [2.518, 9.792, 5.666], [0.0, 6.232, 5.667], [0.0, 9.789, 5.664], [1.26, 8.9, 5.666], [2.516, 6.234, 5.67], [3.776, 8.903, 5.668], [0.002, 3.562, 6.917], [2.516, 3.562, 6.916], [1.259, 0.884, 6.916], [1.26, 4.46, 6.916], [5.035, 10.677, 6.919], [3.776, 4.451, 6.927], [2.52, 10.682, 6.926], [3.778, 0.89, 6.923], [5.032, 7.122, 6.933], [2.52, 7.127, 6.937], [1.255, 8.012, 6.936], [3.778, 8.016, 6.938], [0.004, 2.661, 8.162], [2.518, 2.662, 8.161], [1.261, 1.778, 8.168], [3.778, 1.787, 8.18], [1.263, 5.353, 8.183], [5.034, 9.787, 8.186], [2.517, 9.79, 8.195], [3.774, 5.349, 8.201], [1.259, 8.901, 8.204], [3.772, 8.905, 8.205], [5.033, 6.236, 8.199], [2.518, 6.24, 8.208], [2.506, 3.566, 9.406], [0.021, 3.567, 9.409], [5.034, 0.041, 9.413], [1.265, 4.451, 9.42], [1.256, 0.887, 9.445], [2.519, 0.036, 9.451], [3.775, 4.404, 9.46], [5.032, 7.142, 9.467], [3.78, 0.916, 9.473], [2.514, 7.154, 9.48], [3.775, 8.017, 9.507], [1.252, 8.007, 9.511], [1.228, 9.667, 10.857], [3.825, 5.994, 10.902], [1.262, 2.412, 10.911], [3.793, 9.747, 10.898], [1.229, 5.864, 10.926], [3.784, 2.761, 10.972], [2.505, 1.235, 13.08], [4.912, 7.914, 13.122], [2.462, 3.906, 13.16], [5.028, 10.544, 13.194], [5.019, 5.286, 13.232], [2.459, 6.544, 13.216], [2.464, 9.298, 13.205], [5.036, 2.571, 13.263], [1.432, 5.253, 15.49], [1.417, 10.601, 15.445], [3.923, 6.589, 15.474], [3.917, 1.246, 15.449], [3.916, 3.924, 15.478], [3.927, 9.256, 15.453], [1.419, 2.584, 15.484], [1.393, 7.929, 15.392], [2.846, 2.585, 17.762], [2.826, 7.934, 17.723], [0.322, 3.93, 17.757], [0.332, 9.264, 17.733], [0.332, 1.259, 17.758], [0.327, 6.599, 17.738], [2.833, 10.605, 17.727], [2.858, 5.259, 17.821]]}, "structure_relaxed_in_r2scan": {"lattice_angstrom": [[5.035, 0.0, 0.0], [0.0, 10.682, 0.0], [-2.055, 5.307, 32.008]], "species": ["Al", "Al", "Al", "Ti", "Ti", "Al", "Al", "Al", "Ti", "Al", "Al", "Al", "Al", "Al", "C", "C", "C", "C", "C", "C", "C", "C", "C", "C", "C", "C", "C", "C", "C", "C", "C", "C", "C", "C", "C", "C", "C", "C", "C", "C", "C", "C", "C", "C", "C", "C", "C", "C", "C", "C", "C", "C", "C", "C", "C", "C", "C", "C", "C", "C", "C", "C", "C", "C", "C", "C", "C", "C", "C", "C", "C", "C", "C", "C", "C", "C", "C", "C", "C", "C", "C", "C", "C", "C", "C", "C", "C", "C", "C", "C", "C", "C", "C", "C", "C", "C", "C", "C", "C", "C", "C", "C", "C", "C", "C", "C", "C", "C", "C", "C", "C", "C", "C", "C", "C", "C", "C", "C", "C", "C", "C", "C", "C", "C", "C", "C", "C", "C", "C", "C", "C", "C", "C", "C", "C", "C", "C", "C", "C", "C", "C", "C", "C", "C", "C", "C", "C", "C", "C", "C", "C", "C", "C", "C", "C", "C", "C", "C", "C", "C", "C", "C", "C", "C", "C", "C", "C", "C", "C", "C", "C", "C", "C", "C", "C", "C", "C", "C", "C", "C", "C", "C", "C", "C", "C", "C", "C", "C", "C", "C", "C", "C", "C", "C", "Al", "Al", "Al", "Al", "Al", "Ti", "Al", "Al", "Al", "Ti", "Ti", "Al", "Al", "Al", "Al", "Al", "Al", "Al", "Al", "Al", "Ti", "Ti", "Al", "Al", "Al", "Al", "Al", "Al", "Ti", "Ti"], "cartesian_positions_angstrom": [[1.268, 5.355, -12.007], [3.82, 9.302, -11.991], [3.824, 1.389, -11.987], [1.274, 2.669, -11.994], [1.248, 8.037, -11.937], [3.826, 4.021, -11.936], [1.36, 0.015, -11.769], [3.782, 6.69, -11.872], [2.524, 5.21, -9.673], [0.038, 2.049, -9.549], [2.503, 9.027, -9.557], [5.055, 5.697, -9.62], [2.483, 1.998, -9.595], [0.024, 9.094, -9.549], [0.008, 10.69, -8.231], [2.517, 10.683, -8.238], [3.78, 0.876, -8.218], [2.512, 7.086, -8.235], [1.263, 0.892, -8.206], [2.521, 3.606, -8.216], [3.771, 7.986, -8.199], [5.032, 7.123, -8.184], [5.035, 3.542, -8.166], [1.256, 7.986, -8.176], [1.224, 4.429, -8.149], [3.813, 4.427, -8.147], [3.775, 1.784, -6.942], [-0.004, 9.795, -6.937], [3.77, 8.905, -6.938], [1.261, 1.776, -6.929], [2.519, 9.801, -6.94], [2.516, 2.671, -6.929], [1.262, 8.91, -6.931], [2.514, 6.227, -6.934], [0.003, 2.658, -6.907], [5.031, 6.242, -6.909], [1.247, 5.35, -6.916], [3.782, 5.352, -6.917], [-0.001, 10.69, -5.677], [3.772, 0.894, -5.672], [1.264, 0.894, -5.664], [3.776, 8.02, -5.668], [2.519, 10.687, -5.674], [2.52, 7.128, -5.671], [2.522, 3.573, -5.672], [1.264, 8.022, -5.665], [1.257, 4.454, -5.654], [3.782, 4.456, -5.655], [5.038, 7.136, -5.661], [5.036, 3.561, -5.659], [2.52, 2.672, -4.412], [3.778, 8.907, -4.404], [1.264, 1.782, -4.403], [5.038, 9.799, -4.412], [3.778, 1.783, -4.406], [1.262, 8.907, -4.402], [2.521, 9.798, -4.412], [2.525, 6.235, -4.41], [3.786, 5.348, -4.399], [1.265, 5.347, -4.399], [0.004, 2.671, -4.403], [5.043, 6.24, -4.407], [0.0, 7.121, -3.147], [3.777, 4.451, -3.147], [0.0, 0.0, -3.147], [3.777, 8.011, -3.147], [0.0, 3.561, -3.147], [3.777, 0.89, -3.147], [2.518, 7.121, -3.147], [1.259, 4.451, -3.147], [2.518, 0.0, -3.147], [1.259, 8.011, -3.147], [2.518, 3.561, -3.147], [1.259, 0.89, -3.147], [1.259, 8.902, -1.888], [0.0, 6.231, -1.888], [1.259, 1.78, -1.888], [0.0, 9.792, -1.888], [1.259, 5.341, -1.888], [0.0, 2.67, -1.888], [3.777, 8.902, -1.888], [2.518, 6.231, -1.888], [3.777, 1.78, -1.888], [2.518, 9.792, -1.888], [3.777, 5.341, -1.888], [2.518, 2.67, -1.888], [2.518, 0.0, -0.629], [1.259, 8.011, -0.629], [2.518, 3.561, -0.629], [1.259, 0.89, -0.629], [2.518, 7.121, -0.629], [1.259, 4.451, -0.629], [0.0, 0.0, -0.629], [3.777, 8.011, -0.629], [0.0, 3.561, -0.629], [3.777, 0.89, -0.629], [0.0, 7.121, -0.629], [3.777, 4.451, -0.629], [3.777, 1.78, 0.629], [2.518, 9.792, 0.629], [3.777, 5.341, 0.629], [2.518, 2.67, 0.629], [3.777, 8.902, 0.629], [2.518, 6.231, 0.629], [1.259, 1.78, 0.629], [0.0, 9.792, 0.629], [1.259, 5.341, 0.629], [0.0, 2.67, 0.629], [1.259, 8.902, 0.629], [0.0, 6.231, 0.629], [0.0, 3.561, 1.888], [3.777, 0.89, 1.888], [0.0, 7.121, 1.888], [3.777, 4.451, 1.888], [0.0, 0.0, 1.888], [3.777, 8.011, 1.888], [2.518, 3.561, 1.888], [1.259, 0.89, 1.888], [2.518, 7.121, 1.888], [1.259, 4.451, 1.888], [2.518, 0.0, 1.888], [1.259, 8.011, 1.888], [1.259, 5.341, 3.147], [0.0, 2.67, 3.147], [1.259, 8.902, 3.147], [0.0, 6.231, 3.147], [1.259, 1.78, 3.147], [0.0, 9.792, 3.147], [3.777, 5.341, 3.147], [2.518, 2.67, 3.147], [3.777, 8.902, 3.147], [2.518, 6.231, 3.147], [3.777, 1.78, 3.147], [2.518, 9.792, 3.147], [3.776, 0.894, 4.409], [1.262, 4.452, 4.407], [5.037, 3.562, 4.403], [3.779, 4.454, 4.41], [1.257, 0.891, 4.404], [2.521, 3.563, 4.402], [5.034, 0.001, 4.404], [1.259, 8.016, 4.413], [2.517, 10.686, 4.405], [3.776, 8.012, 4.407], [2.516, 7.124, 4.406], [0.002, 7.123, 4.404], [5.034, 2.669, 5.659], [2.515, 2.673, 5.662], [1.258, 1.78, 5.661], [3.773, 1.782, 5.669], [1.26, 5.348, 5.66], [3.778, 5.345, 5.672], [2.52, 9.795, 5.665], [0.0, 6.235, 5.663], [-0.0, 9.793, 5.664], [1.261, 8.906, 5.672], [2.519, 6.235, 5.667], [3.777, 8.904, 5.667], [0.002, 3.558, 6.917], [2.51, 3.562, 6.919], [1.258, 0.884, 6.918], [1.254, 4.454, 6.912], [5.033, 10.68, 6.924], [3.775, 4.441, 6.93], [2.519, 10.68, 6.928], [3.775, 0.888, 6.93], [5.032, 7.122, 6.925], [2.523, 7.127, 6.931], [1.259, 8.01, 6.933], [3.778, 8.012, 6.928], [0.01, 2.661, 8.178], [2.509, 2.662, 8.177], [1.262, 1.772, 8.17], [3.776, 1.788, 8.192], [1.256, 5.353, 8.163], [5.03, 9.793, 8.191], [2.52, 9.797, 8.2], [3.776, 5.346, 8.183], [1.258, 8.906, 8.192], [3.772, 8.902, 8.191], [5.034, 6.234, 8.187], [2.517, 6.232, 8.198], [2.48, 3.591, 9.405], [0.032, 3.585, 9.407], [5.036, 0.034, 9.437], [1.256, 4.474, 9.427], [1.26, 0.894, 9.447], [2.522, 0.035, 9.46], [3.773, 4.412, 9.473], [5.027, 7.128, 9.458], [3.781, 0.933, 9.496], [2.516, 7.145, 9.472], [3.776, 8.023, 9.491], [1.25, 8.011, 9.485], [1.232, 9.605, 10.809], [3.811, 6.016, 10.85], [1.239, 2.324, 10.878], [3.79, 9.672, 10.816], [1.221, 5.975, 10.808], [3.769, 2.795, 10.924], [2.511, 1.301, 13.125], [4.934, 7.98, 13.028], [2.467, 3.97, 13.192], [5.046, 10.638, 13.198], [5.022, 5.325, 13.249], [2.471, 6.602, 13.248], [2.475, 9.37, 13.251], [5.022, 2.638, 13.264], [1.401, 5.308, 15.524], [1.388, 10.655, 15.48], [3.925, 6.652, 15.492], [3.917, 1.303, 15.484], [3.915, 3.971, 15.508], [3.932, 9.31, 15.472], [1.422, 2.638, 15.517], [1.388, 7.983, 15.414], [2.852, 2.642, 17.786], [2.837, 7.988, 17.74], [0.308, 3.986, 17.793], [0.325, 9.326, 17.756], [0.321, 1.311, 17.779], [0.316, 6.645, 17.774], [2.818, 10.659, 17.748], [2.852, 5.313, 17.851]]}}, {"contact_face": "(101)", "contact_strains_percent": [2.6, -2.5], "area_angstrom2": 35.9, "formula": "C96Al22Ti8", "electron_barrier_eV": 4.21, "hole_barrier_eV": 1.09, "interface_energy_J_per_m2": 3.32, "k_mesh": [6, 4, 1], "largest_force_eV_per_angstrom": 0.203, "relaxation_settled": true, "thickest_mixed_layer_angstrom": 0.0, "contact_atoms": 30, "contact_atoms_over_3.6_angstrom_from_the_semiconductors": 18, "structure_from_the_learned_potential": {"lattice_angstrom": [[-5.035, 0.0, 0.0], [-2.518, -7.121, 0.0], [-1.795, 1.146, 28.689]], "species": ["Al", "Al", "Al", "Al", "Ti", "Ti", "Al", "Al", "C", "C", "C", "C", "C", "C", "C", "C", "C", "C", "C", "C", "C", "C", "C", "C", "C", "C", "C", "C", "C", "C", "C", "C", "C", "C", "C", "C", "C", "C", "C", "C", "C", "C", "C", "C", "C", "C", "C", "C", "C", "C", "C", "C", "C", "C", "C", "C", "C", "C", "C", "C", "C", "C", "C", "C", "C", "C", "C", "C", "C", "C", "C", "C", "C", "C", "C", "C", "C", "C", "C", "C", "C", "C", "C", "C", "C", "C", "C", "C", "C", "C", "C", "C", "C", "C", "C", "C", "C", "C", "C", "C", "C", "C", "C", "C", "Al", "Al", "Ti", "Ti", "Al", "Al", "Al", "Al", "Al", "Al", "Ti", "Ti", "Al", "Al", "Al", "Al", "Al", "Al", "Ti", "Ti", "Al", "Al"], "cartesian_positions_angstrom": [[-3.332, -3.419, -10.84], [-4.473, -6.936, -10.758], [-5.73, -4.436, -10.133], [-4.541, -0.814, -9.906], [-2.254, -2.006, -8.858], [-2.864, -5.341, -8.816], [-5.309, -6.452, -8.316], [-4.801, -2.923, -8.299], [-6.318, -5.293, -6.936], [-2.504, -0.918, -6.93], [-2.544, -4.495, -6.909], [-1.224, -1.753, -6.917], [-5.048, -4.427, -6.902], [-3.823, -5.316, -6.893], [-3.754, -1.75, -6.922], [-5.019, -0.924, -6.879], [-2.525, -3.553, -5.691], [-2.518, -7.102, -5.694], [-3.781, -6.24, -5.667], [-6.3, -6.232, -5.675], [-5.034, -7.113, -5.673], [-1.263, -2.681, -5.666], [-3.774, -2.678, -5.666], [-5.04, -3.55, -5.648], [-2.52, -4.449, -4.408], [-3.774, -5.337, -4.402], [-2.519, -0.891, -4.402], [-6.298, -5.334, -4.405], [-3.773, -1.78, -4.403], [-1.258, -1.776, -4.408], [-5.032, -0.891, -4.405], [-5.034, -4.454, -4.397], [-5.036, -3.561, -3.147], [-6.294, -6.231, -3.147], [-2.518, -3.561, -3.147], [-3.777, -6.231, -3.147], [-2.518, 0.0, -3.147], [-3.777, -2.67, -3.147], [0.0, 0.0, -3.147], [-1.259, -2.67, -3.147], [-3.777, -1.78, -1.888], [-5.036, -4.451, -1.888], [-1.259, -1.78, -1.888], [-2.518, -4.451, -1.888], [-3.777, -5.341, -1.888], [-2.518, -0.89, -1.888], [-6.294, -5.341, -1.888], [-5.036, -0.89, -1.888], [-2.518, 0.0, -0.629], [-3.777, -2.67, -0.629], [0.0, 0.0, -0.629], [-1.259, -2.67, -0.629], [-2.518, -3.561, -0.629], [-3.777, -6.231, -0.629], [-5.036, -3.561, -0.629], [-6.294, -6.231, -0.629], [-3.777, -5.341, 0.629], [-2.518, -0.89, 0.629], [-6.294, -5.341, 0.629], [-5.036, -0.89, 0.629], [-1.259, -1.78, 0.629], [-2.518, -4.451, 0.629], [-3.777, -1.78, 0.629], [-5.036, -4.451, 0.629], [-2.518, -3.561, 1.888], [-3.777, -6.231, 1.888], [-5.036, -3.561, 1.888], [-6.294, -6.231, 1.888], [0.0, 0.0, 1.888], [-1.259, -2.67, 1.888], [-2.518, 0.0, 1.888], [-3.777, -2.67, 1.888], [-1.259, -1.78, 3.147], [-2.518, -4.451, 3.147], [-3.777, -1.78, 3.147], [-5.036, -4.451, 3.147], [-6.294, -5.341, 3.147], [-5.036, -0.89, 3.147], [-3.777, -5.341, 3.147], [-2.518, -0.89, 3.147], [-5.042, -3.56, 4.404], [-2.522, -3.557, 4.398], [-1.262, -2.672, 4.406], [-2.519, -7.117, 4.408], [-3.785, -2.672, 4.402], [-6.292, -6.231, 4.412], [-5.038, -7.125, 4.403], [-3.784, -6.235, 4.406], [-2.525, -4.455, 5.653], [-3.791, -5.319, 5.656], [-6.304, -5.323, 5.673], [-3.781, -1.774, 5.671], [-1.262, -1.782, 5.678], [-2.529, -0.899, 5.681], [-5.041, -4.449, 5.696], [-5.045, -0.914, 5.694], [-2.554, -7.08, 6.864], [-3.755, -2.693, 6.902], [-2.532, -3.586, 6.911], [-6.347, -6.265, 6.916], [-3.813, -6.25, 6.911], [-5.034, -3.513, 6.921], [-5.06, -7.091, 6.932], [-1.261, -2.717, 6.942], [-2.763, -5.092, 8.303], [-2.27, -1.565, 8.317], [-5.304, -6.007, 8.856], [-4.697, -2.698, 8.842], [-0.52, -0.082, 9.928], [-1.855, -3.564, 10.144], [-3.1, -1.071, 10.764], [-4.245, -4.608, 10.859], [-6.732, -5.712, 11.724], [-5.48, -2.084, 11.749], [-4.178, -6.72, 12.559], [-2.896, -3.119, 12.617], [-5.359, -4.169, 13.46], [-4.101, -0.609, 13.487], [-2.798, -5.24, 14.336], [-1.525, -1.633, 14.365], [-5.268, -6.253, 15.216], [-4.01, -2.695, 15.244], [-0.15, -0.147, 16.148], [-1.435, -3.744, 16.082], [-3.889, -4.781, 16.957], [-2.643, -1.15, 16.979]]}, "structure_relaxed_in_r2scan": {"lattice_angstrom": [[-5.035, 0.0, 0.0], [-2.518, -7.121, 0.0], [-1.814, 1.292, 28.692]], "species": ["Al", "Al", "Al", "Al", "Ti", "Ti", "Al", "Al", "C", "C", "C", "C", "C", "C", "C", "C", "C", "C", "C", "C", "C", "C", "C", "C", "C", "C", "C", "C", "C", "C", "C", "C", "C", "C", "C", "C", "C", "C", "C", "C", "C", "C", "C", "C", "C", "C", "C", "C", "C", "C", "C", "C", "C", "C", "C", "C", "C", "C", "C", "C", "C", "C", "C", "C", "C", "C", "C", "C", "C", "C", "C", "C", "C", "C", "C", "C", "C", "C", "C", "C", "C", "C", "C", "C", "C", "C", "C", "C", "C", "C", "C", "C", "C", "C", "C", "C", "C", "C", "C", "C", "C", "C", "C", "C", "Al", "Al", "Ti", "Ti", "Al", "Al", "Al", "Al", "Al", "Al", "Ti", "Ti", "Al", "Al", "Al", "Al", "Al", "Al", "Ti", "Ti", "Al", "Al"], "cartesian_positions_angstrom": [[-3.302, -3.507, -10.806], [-4.438, -7.014, -10.761], [-5.702, -4.542, -10.136], [-4.465, -0.864, -9.944], [-2.19, -2.053, -8.851], [-2.836, -5.471, -8.845], [-5.314, -6.496, -8.267], [-4.736, -3.02, -8.256], [-6.316, -5.293, -6.921], [-2.507, -0.937, -6.927], [-2.544, -4.492, -6.932], [-1.221, -1.747, -6.92], [-5.046, -4.437, -6.878], [-3.815, -5.323, -6.896], [-3.771, -1.752, -6.921], [-5.021, -0.92, -6.852], [-2.527, -3.554, -5.705], [-2.514, -7.105, -5.68], [-3.78, -6.243, -5.673], [-6.301, -6.233, -5.676], [-5.036, -7.119, -5.676], [-1.257, -2.684, -5.678], [-3.78, -2.683, -5.664], [-5.042, -3.562, -5.638], [-2.519, -4.452, -4.413], [-3.779, -5.342, -4.407], [-2.522, -0.893, -4.409], [-6.296, -5.341, -4.41], [-3.78, -1.78, -4.413], [-1.265, -1.784, -4.414], [-5.04, -0.895, -4.405], [-5.038, -4.452, -4.393], [-5.036, -3.561, -3.147], [-6.294, -6.231, -3.147], [-2.518, -3.561, -3.147], [-3.777, -6.231, -3.147], [-2.518, 0.0, -3.147], [-3.777, -2.67, -3.147], [0.0, 0.0, -3.147], [-1.259, -2.67, -3.147], [-3.777, -1.78, -1.888], [-5.036, -4.451, -1.888], [-1.259, -1.78, -1.888], [-2.518, -4.451, -1.888], [-3.777, -5.341, -1.888], [-2.518, -0.89, -1.888], [-6.294, -5.341, -1.888], [-5.036, -0.89, -1.888], [-2.518, 0.0, -0.629], [-3.777, -2.67, -0.629], [0.0, 0.0, -0.629], [-1.259, -2.67, -0.629], [-2.518, -3.561, -0.629], [-3.777, -6.231, -0.629], [-5.036, -3.561, -0.629], [-6.294, -6.231, -0.629], [-3.777, -5.341, 0.629], [-2.518, -0.89, 0.629], [-6.294, -5.341, 0.629], [-5.036, -0.89, 0.629], [-1.259, -1.78, 0.629], [-2.518, -4.451, 0.629], [-3.777, -1.78, 0.629], [-5.036, -4.451, 0.629], [-2.518, -3.561, 1.888], [-3.777, -6.231, 1.888], [-5.036, -3.561, 1.888], [-6.294, -6.231, 1.888], [0.0, 0.0, 1.888], [-1.259, -2.67, 1.888], [-2.518, 0.0, 1.888], [-3.777, -2.67, 1.888], [-1.259, -1.78, 3.147], [-2.518, -4.451, 3.147], [-3.777, -1.78, 3.147], [-5.036, -4.451, 3.147], [-6.294, -5.341, 3.147], [-5.036, -0.89, 3.147], [-3.777, -5.341, 3.147], [-2.518, -0.89, 3.147], [-5.035, -3.562, 4.416], [-2.517, -3.564, 4.396], [-1.258, -2.675, 4.409], [-2.521, -7.12, 4.404], [-3.776, -2.671, 4.408], [-6.295, -6.232, 4.411], [-5.037, -7.121, 4.41], [-3.78, -6.234, 4.408], [-2.512, -4.454, 5.642], [-3.775, -5.333, 5.662], [-6.297, -5.332, 5.673], [-3.777, -1.771, 5.676], [-1.258, -1.782, 5.676], [-2.523, -0.894, 5.674], [-5.028, -4.462, 5.707], [-5.044, -0.911, 5.679], [-2.535, -7.093, 6.848], [-3.741, -2.693, 6.897], [-2.51, -3.578, 6.881], [-6.336, -6.264, 6.919], [-3.786, -6.262, 6.922], [-5.014, -3.521, 6.932], [-5.05, -7.077, 6.926], [-1.242, -2.721, 6.922], [-2.822, -4.994, 8.258], [-2.243, -1.518, 8.267], [-5.367, -5.963, 8.851], [-4.717, -2.549, 8.849], [-0.574, -0.03, 9.945], [-1.856, -3.472, 10.136], [-3.119, -1.0, 10.761], [-4.255, -4.51, 10.807], [-6.752, -5.633, 11.718], [-5.499, -2.018, 11.757], [-4.192, -6.623, 12.548], [-2.906, -3.073, 12.621], [-5.368, -4.104, 13.458], [-4.103, -0.539, 13.474], [-2.802, -5.172, 14.34], [-1.534, -1.552, 14.353], [-5.268, -6.185, 15.218], [-4.004, -2.619, 15.235], [-0.143, -0.101, 16.145], [-1.431, -3.651, 16.071], [-3.872, -4.707, 16.935], [-2.62, -1.09, 16.975]]}}, {"contact_face": "(101)", "contact_strains_percent": [3.5, -3.4], "area_angstrom2": 53.8, "formula": "C156Al33Ti12", "electron_barrier_eV": 4.22, "hole_barrier_eV": 1.08, "interface_energy_J_per_m2": 3.36, "k_mesh": [6, 4, 1], "largest_force_eV_per_angstrom": 0.208, "relaxation_settled": true, "thickest_mixed_layer_angstrom": 0.0, "contact_atoms": 45, "contact_atoms_over_3.6_angstrom_from_the_semiconductors": 27, "structure_from_the_learned_potential": {"lattice_angstrom": [[5.035, 0.0, 0.0], [0.0, 10.682, 0.0], [-1.114, 0.707, 29.83]], "species": ["Al", "Al", "Al", "Al", "Al", "Al", "Ti", "Ti", "Ti", "Al", "Al", "Al", "C", "C", "C", "C", "C", "C", "C", "C", "C", "C", "C", "C", "C", "C", "C", "C", "C", "C", "C", "C", "C", "C", "C", "C", "C", "C", "C", "C", "C", "C", "C", "C", "C", "C", "C", "C", "C", "C", "C", "C", "C", "C", "C", "C", "C", "C", "C", "C", "C", "C", "C", "C", "C", "C", "C", "C", "C", "C", "C", "C", "C", "C", "C", "C", "C", "C", "C", "C", "C", "C", "C", "C", "C", "C", "C", "C", "C", "C", "C", "C", "C", "C", "C", "C", "C", "C", "C", "C", "C", "C", "C", "C", "C", "C", "C", "C", "C", "C", "C", "C", "C", "C", "C", "C", "C", "C", "C", "C", "C", "C", "C", "C", "C", "C", "C", "C", "C", "C", "C", "C", "C", "C", "C", "C", "C", "C", "C", "C", "C", "C", "C", "C", "C", "C", "C", "C", "C", "C", "C", "C", "C", "C", "C", "C", "C", "C", "C", "C", "C", "C", "C", "C", "C", "C", "C", "C", "Al", "Al", "Al", "Ti", "Ti", "Ti", "Al", "Al", "Al", "Al", "Al", "Al", "Al", "Al", "Al", "Ti", "Ti", "Ti", "Al", "Al", "Al", "Al", "Al", "Al", "Al", "Al", "Al", "Ti", "Ti", "Ti", "Al", "Al", "Al"], "cartesian_positions_angstrom": [[2.405, 7.81, -10.859], [0.612, 4.291, -10.757], [3.96, 0.688, -10.694], [1.505, 1.742, -10.02], [4.952, 8.869, -10.021], [3.234, 5.264, -9.99], [3.93, 2.861, -8.84], [2.368, 9.544, -8.827], [1.177, 6.563, -8.818], [3.701, 7.301, -8.331], [1.404, 3.8, -8.301], [0.091, 0.575, -8.242], [2.532, 2.619, -6.949], [1.264, 5.358, -6.936], [3.755, 8.948, -6.934], [3.818, 1.832, -6.922], [0.006, 9.755, -6.925], [1.272, 8.938, -6.924], [5.022, 6.182, -6.929], [2.518, 6.185, -6.919], [0.036, 2.672, -6.9], [1.265, 1.776, -6.884], [3.776, 5.335, -6.894], [2.517, 9.772, -6.832], [1.259, 7.988, -5.699], [3.792, 0.885, -5.685], [3.776, 4.433, -5.681], [5.03, 7.124, -5.681], [3.77, 8.0, -5.676], [1.258, 4.442, -5.665], [2.515, 7.128, -5.678], [2.522, 3.565, -5.673], [0.004, 10.681, -5.657], [2.528, 0.022, -5.656], [0.005, 3.583, -5.662], [1.264, 0.88, -5.651], [1.255, 8.897, -4.413], [1.257, 5.346, -4.403], [-0.01, 6.23, -4.411], [3.778, 1.78, -4.413], [3.776, 8.905, -4.406], [2.516, 6.234, -4.41], [2.517, 2.666, -4.406], [0.001, 2.673, -4.401], [0.003, 9.789, -4.404], [2.515, 9.797, -4.393], [3.77, 5.338, -4.395], [1.261, 1.775, -4.394], [0.0, 7.121, -3.147], [3.777, 4.451, -3.147], [0.0, 0.0, -3.147], [3.777, 8.011, -3.147], [0.0, 3.561, -3.147], [3.777, 0.89, -3.147], [2.518, 7.121, -3.147], [1.259, 4.451, -3.147], [2.518, 0.0, -3.147], [1.259, 8.011, -3.147], [2.518, 3.561, -3.147], [1.259, 0.89, -3.147], [1.259, 8.902, -1.888], [0.0, 6.231, -1.888], [1.259, 1.78, -1.888], [0.0, 9.792, -1.888], [1.259, 5.341, -1.888], [0.0, 2.67, -1.888], [3.777, 8.902, -1.888], [2.518, 6.231, -1.888], [3.777, 1.78, -1.888], [2.518, 9.792, -1.888], [3.777, 5.341, -1.888], [2.518, 2.67, -1.888], [2.518, 0.0, -0.629], [1.259, 8.011, -0.629], [2.518, 3.561, -0.629], [1.259, 0.89, -0.629], [2.518, 7.121, -0.629], [1.259, 4.451, -0.629], [0.0, 0.0, -0.629], [3.777, 8.011, -0.629], [0.0, 3.561, -0.629], [3.777, 0.89, -0.629], [0.0, 7.121, -0.629], [3.777, 4.451, -0.629], [3.777, 1.78, 0.629], [2.518, 9.792, 0.629], [3.777, 5.341, 0.629], [2.518, 2.67, 0.629], [3.777, 8.902, 0.629], [2.518, 6.231, 0.629], [1.259, 1.78, 0.629], [0.0, 9.792, 0.629], [1.259, 5.341, 0.629], [0.0, 2.67, 0.629], [1.259, 8.902, 0.629], [0.0, 6.231, 0.629], [0.0, 3.561, 1.888], [3.777, 0.89, 1.888], [0.0, 7.121, 1.888], [3.777, 4.451, 1.888], [0.0, 0.0, 1.888], [3.777, 8.011, 1.888], [2.518, 3.561, 1.888], [1.259, 0.89, 1.888], [2.518, 7.121, 1.888], [1.259, 4.451, 1.888], [2.518, 0.0, 1.888], [1.259, 8.011, 1.888], [1.259, 5.341, 3.147], [0.0, 2.67, 3.147], [1.259, 8.902, 3.147], [0.0, 6.231, 3.147], [1.259, 1.78, 3.147], [0.0, 9.792, 3.147], [3.777, 5.341, 3.147], [2.518, 2.67, 3.147], [3.777, 8.902, 3.147], [2.518, 6.231, 3.147], [3.777, 1.78, 3.147], [2.518, 9.792, 3.147], [3.774, 0.892, 4.401], [5.04, 3.561, 4.394], [2.514, 3.564, 4.405], [3.777, 4.443, 4.407], [1.26, 0.886, 4.4], [5.032, 0.004, 4.402], [1.261, 8.014, 4.416], [1.261, 4.458, 4.401], [3.779, 8.015, 4.406], [2.521, -0.006, 4.408], [2.519, 7.129, 4.4], [5.038, 7.125, 4.409], [5.036, 2.672, 5.653], [1.256, 1.777, 5.655], [3.785, 5.342, 5.655], [5.037, 9.795, 5.672], [2.524, 9.784, 5.663], [2.515, 2.658, 5.666], [3.782, 8.908, 5.67], [3.781, 1.782, 5.663], [1.258, 5.35, 5.662], [5.037, 6.235, 5.679], [2.529, 6.229, 5.666], [1.262, 8.909, 5.675], [3.777, 4.432, 6.917], [5.038, 3.565, 6.907], [1.246, 0.872, 6.915], [-0.001, 0.007, 6.944], [1.271, 8.02, 6.945], [1.256, 4.456, 6.922], [2.532, 7.138, 6.938], [3.785, 8.013, 6.933], [2.507, 3.567, 6.94], [3.778, 0.898, 6.938], [0.006, 7.148, 6.964], [2.523, 0.031, 6.94], [3.791, 5.365, 8.095], [1.226, 1.786, 8.152], [2.534, 9.804, 8.151], [0.003, 2.7, 8.155], [1.294, 8.951, 8.196], [5.03, 6.204, 8.19], [3.787, 8.948, 8.175], [1.259, 5.388, 8.186], [2.482, 2.634, 8.191], [0.009, 9.77, 8.203], [2.552, 6.195, 8.196], [3.775, 1.845, 8.212], [1.18, 3.893, 9.512], [4.9, 0.662, 9.555], [2.604, 7.836, 9.588], [0.093, 8.577, 10.085], [3.932, 5.585, 10.101], [2.369, 1.615, 10.111], [3.061, 9.878, 11.24], [4.8, 2.724, 11.284], [1.353, 6.273, 11.29], [2.348, 3.777, 11.966], [0.649, 0.169, 12.016], [3.904, 7.33, 12.126], [4.886, 4.808, 12.957], [1.487, 8.364, 12.931], [3.23, 1.246, 12.945], [2.43, 5.827, 13.824], [4.13, 9.418, 13.814], [0.798, 2.287, 13.799], [3.367, 3.323, 14.664], [-0.001, 6.888, 14.679], [1.698, 10.452, 14.662], [0.904, 4.354, 15.552], [2.596, 7.926, 15.55], [4.288, 0.812, 15.545], [3.49, 5.398, 16.431], [0.152, 8.965, 16.415], [1.821, 1.845, 16.428], [1.059, 6.435, 17.278], [2.76, 10.028, 17.273], [4.394, 2.882, 17.294], [1.959, 3.922, 18.146], [3.701, 7.489, 18.165], [0.302, 0.362, 18.14]]}, "structure_relaxed_in_r2scan": {"lattice_angstrom": [[5.035, 0.0, 0.0], [0.0, 10.682, 0.0], [-1.256, 0.584, 29.82]], "species": ["Al", "Al", "Al", "Al", "Al", "Al", "Ti", "Ti", "Ti", "Al", "Al", "Al", "C", "C", "C", "C", "C", "C", "C", "C", "C", "C", "C", "C", "C", "C", "C", "C", "C", "C", "C", "C", "C", "C", "C", "C", "C", "C", "C", "C", "C", "C", "C", "C", "C", "C", "C", "C", "C", "C", "C", "C", "C", "C", "C", "C", "C", "C", "C", "C", "C", "C", "C", "C", "C", "C", "C", "C", "C", "C", "C", "C", "C", "C", "C", "C", "C", "C", "C", "C", "C", "C", "C", "C", "C", "C", "C", "C", "C", "C", "C", "C", "C", "C", "C", "C", "C", "C", "C", "C", "C", "C", "C", "C", "C", "C", "C", "C", "C", "C", "C", "C", "C", "C", "C", "C", "C", "C", "C", "C", "C", "C", "C", "C", "C", "C", "C", "C", "C", "C", "C", "C", "C", "C", "C", "C", "C", "C", "C", "C", "C", "C", "C", "C", "C", "C", "C", "C", "C", "C", "C", "C", "C", "C", "C", "C", "C", "C", "C", "C", "C", "C", "C", "C", "C", "C", "C", "C", "Al", "Al", "Al", "Ti", "Ti", "Ti", "Al", "Al", "Al", "Al", "Al", "Al", "Al", "Al", "Al", "Ti", "Ti", "Ti", "Al", "Al", "Al", "Al", "Al", "Al", "Al", "Al", "Al", "Ti", "Ti", "Ti", "Al", "Al", "Al"], "cartesian_positions_angstrom": [[2.464, 7.88, -10.811], [0.629, 4.341, -10.763], [4.023, 0.761, -10.725], [1.537, 1.794, -10.034], [5.042, 8.956, -9.986], [3.237, 5.288, -9.948], [3.967, 2.871, -8.865], [2.511, 9.71, -8.861], [1.172, 6.632, -8.799], [3.712, 7.373, -8.259], [1.447, 3.83, -8.255], [0.113, 0.559, -8.216], [2.532, 2.607, -6.953], [1.256, 5.389, -6.933], [3.756, 8.946, -6.901], [3.823, 1.832, -6.931], [-0.005, 9.757, -6.892], [1.262, 8.937, -6.906], [5.009, 6.198, -6.929], [2.522, 6.201, -6.926], [0.035, 2.686, -6.887], [1.256, 1.763, -6.881], [3.768, 5.346, -6.875], [2.501, 9.768, -6.838], [1.256, 7.991, -5.702], [3.792, 0.888, -5.682], [3.777, 4.434, -5.681], [5.028, 7.125, -5.675], [3.768, 8.001, -5.663], [1.265, 4.453, -5.668], [2.514, 7.124, -5.67], [2.523, 3.56, -5.688], [0.005, 10.68, -5.645], [2.522, 0.029, -5.668], [0.011, 3.588, -5.667], [1.262, 0.885, -5.646], [1.26, 8.901, -4.411], [1.263, 5.349, -4.409], [-0.003, 6.23, -4.412], [3.781, 1.792, -4.413], [3.773, 8.906, -4.402], [2.518, 6.232, -4.407], [2.518, 2.674, -4.415], [0.006, 2.679, -4.407], [0.0, 9.785, -4.402], [2.518, 9.798, -4.406], [3.774, 5.342, -4.403], [1.262, 1.785, -4.395], [0.0, 7.121, -3.147], [3.777, 4.451, -3.147], [0.0, 0.0, -3.147], [3.777, 8.011, -3.147], [0.0, 3.561, -3.147], [3.777, 0.89, -3.147], [2.518, 7.121, -3.147], [1.259, 4.451, -3.147], [2.518, 0.0, -3.147], [1.259, 8.011, -3.147], [2.518, 3.561, -3.147], [1.259, 0.89, -3.147], [1.259, 8.902, -1.888], [0.0, 6.231, -1.888], [1.259, 1.78, -1.888], [0.0, 9.792, -1.888], [1.259, 5.341, -1.888], [0.0, 2.67, -1.888], [3.777, 8.902, -1.888], [2.518, 6.231, -1.888], [3.777, 1.78, -1.888], [2.518, 9.792, -1.888], [3.777, 5.341, -1.888], [2.518, 2.67, -1.888], [2.518, 0.0, -0.629], [1.259, 8.011, -0.629], [2.518, 3.561, -0.629], [1.259, 0.89, -0.629], [2.518, 7.121, -0.629], [1.259, 4.451, -0.629], [0.0, 0.0, -0.629], [3.777, 8.011, -0.629], [0.0, 3.561, -0.629], [3.777, 0.89, -0.629], [0.0, 7.121, -0.629], [3.777, 4.451, -0.629], [3.777, 1.78, 0.629], [2.518, 9.792, 0.629], [3.777, 5.341, 0.629], [2.518, 2.67, 0.629], [3.777, 8.902, 0.629], [2.518, 6.231, 0.629], [1.259, 1.78, 0.629], [0.0, 9.792, 0.629], [1.259, 5.341, 0.629], [0.0, 2.67, 0.629], [1.259, 8.902, 0.629], [0.0, 6.231, 0.629], [0.0, 3.561, 1.888], [3.777, 0.89, 1.888], [0.0, 7.121, 1.888], [3.777, 4.451, 1.888], [0.0, 0.0, 1.888], [3.777, 8.011, 1.888], [2.518, 3.561, 1.888], [1.259, 0.89, 1.888], [2.518, 7.121, 1.888], [1.259, 4.451, 1.888], [2.518, 0.0, 1.888], [1.259, 8.011, 1.888], [1.259, 5.341, 3.147], [0.0, 2.67, 3.147], [1.259, 8.902, 3.147], [0.0, 6.231, 3.147], [1.259, 1.78, 3.147], [0.0, 9.792, 3.147], [3.777, 5.341, 3.147], [2.518, 2.67, 3.147], [3.777, 8.902, 3.147], [2.518, 6.231, 3.147], [3.777, 1.78, 3.147], [2.518, 9.792, 3.147], [3.776, 0.884, 4.405], [5.032, 3.558, 4.401], [2.514, 3.556, 4.413], [3.773, 4.445, 4.4], [1.257, 0.883, 4.401], [5.034, -0.004, 4.411], [1.258, 8.006, 4.404], [1.256, 4.447, 4.398], [3.776, 8.009, 4.404], [2.517, -0.001, 4.407], [2.519, 7.119, 4.409], [5.032, 7.12, 4.414], [5.032, 2.666, 5.653], [1.25, 1.769, 5.66], [3.772, 5.332, 5.659], [5.03, 9.782, 5.672], [2.519, 9.791, 5.664], [2.509, 2.657, 5.678], [3.774, 8.9, 5.666], [3.775, 1.778, 5.668], [1.256, 5.343, 5.654], [5.031, 6.228, 5.676], [2.517, 6.224, 5.664], [1.26, 8.901, 5.668], [3.772, 4.424, 6.925], [5.031, 3.566, 6.906], [1.251, 0.86, 6.921], [-0.005, -0.003, 6.93], [1.268, 8.007, 6.932], [1.251, 4.454, 6.902], [2.526, 7.128, 6.926], [3.779, 8.007, 6.93], [2.501, 3.566, 6.944], [3.773, 0.894, 6.942], [0.004, 7.142, 6.965], [2.522, 0.015, 6.944], [3.791, 5.361, 8.098], [1.226, 1.76, 8.144], [2.526, 9.781, 8.135], [0.005, 2.685, 8.139], [1.288, 8.926, 8.19], [5.032, 6.191, 8.165], [3.775, 8.929, 8.186], [1.264, 5.372, 8.153], [2.472, 2.616, 8.19], [0.007, 9.738, 8.193], [2.538, 6.182, 8.164], [3.764, 1.84, 8.212], [1.166, 3.885, 9.473], [4.853, 0.615, 9.514], [2.591, 7.755, 9.519], [0.095, 8.492, 10.059], [3.815, 5.423, 10.119], [2.334, 1.571, 10.123], [3.071, 9.839, 11.21], [4.773, 2.654, 11.291], [1.274, 6.173, 11.25], [2.29, 3.686, 11.982], [0.644, 0.105, 12.021], [3.848, 7.248, 12.072], [4.836, 4.744, 12.949], [1.436, 8.282, 12.923], [3.183, 1.173, 12.944], [2.376, 5.766, 13.793], [4.068, 9.333, 13.778], [0.734, 2.22, 13.814], [3.299, 3.255, 14.665], [-0.059, 6.824, 14.675], [1.625, 10.373, 14.663], [0.837, 4.304, 15.545], [2.529, 7.856, 15.54], [4.22, 0.727, 15.534], [3.431, 5.34, 16.417], [0.081, 8.889, 16.405], [1.757, 1.775, 16.413], [0.988, 6.379, 17.302], [2.681, 9.946, 17.287], [4.322, 2.81, 17.264], [1.871, 3.857, 18.134], [3.621, 7.431, 18.159], [0.221, 0.285, 18.13]]}}], "notes_on_the_results": {"notes": ["the search could add or remove atoms at the chemical potentials given, as if from a reservoir, and the interface energy includes what that gained; had the two crystals been their only source, with pure elements left over, the same cells would give 3.53 J/m², or less if those elements reacted in turn"]}, "run_times": ["structure search with the learned potential PET-MAD, 3 runs (126 to 224 atoms): 960 to 1,628 s each on 16 vCPUs (AMD EPYC).", "r²SCAN relaxation in our DFT code, 3 runs (126 to 224 atoms): 359 to 1,121 s each on 16 vCPUs (Intel Xeon).", "r²SCAN single point in our DFT code (224 atoms): 947 s on 16 vCPUs (AMD EPYC).", "r²SCAN single point in our DFT code, 2 runs (126 to 201 atoms): 95 to 132 s each on 16 vCPUs (AMD EPYC)."]}